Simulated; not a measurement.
{"fragment": "HCN", "formula": "CHN", "face": "HfSi(210)", "about": "Part of a network of reactions for the thermal atomic layer deposition of HfSi on itself. The slab was cut from the crystal at rev-vdW-DF2's lattice (a = 6.878, b = 3.778, c = 5.234 Å), and is 6.0 Å thick, with its lowest 42% of atoms held and Si outermost. In rev-vdW-DF2 it had the lowest surface energy of 39 endings of 9 low-index faces that aren't polar, each in its smallest cell, at chemical potentials midway between those of the film's equilibria with its two neighbouring solids. In rev-vdW-DF2's tests of this slab with Cl, CO and an adatom, a finer k-mesh than the energies' moved an energy of adsorption by up to 0.004 eV (0.2%), a wider cell (where the site was the same) by 0.009 eV (0.5%), and more held layers by 0.07 eV (4.1%), where the percentages are of those energies' mean size.", "method": "Plane-wave PAW DFT. rev-vdW-DF2 made the structures and vibrations, from starts that learned potentials proposed, and r²SCAN+rVV10, optB88-vdW and RPBE are single points on those structures. optB88-vdW is close kin to rev-vdW-DF2, so their agreement shows little, and RPBE has no dispersion, so it binds large fragments too weakly. A star marks what is adsorbed. Each fragment is alone in its cell on a clean face, where a film that grows is crowded and rough. Energies are electronic, with no zero-point energy unless they say so. The slab is Hf24Si24, with its lowest 20 atoms held, in a cell of 1.07 nm² by 22.5 Å, with a dipole correction. Its k-mesh is 2×2 shifted for structures and 3×3 for energies, which are extrapolated from a Gaussian smearing of 0.2 eV. Each energy had a search for lower electronic states. rev-vdW-DF2's also tested for a magnet, and the other methods have spin only where it found one. Free molecules and solids were relaxed in rev-vdW-DF2 too, in cells and meshes of their own, and each method has one cutoff for them and the slab. Atoms count as bonded within 1.22 times the sum of their covalent radii plus 0.1 Å, and hollows of different stacking aren't told apart. Wavenumbers are with the slab held still, so by the reduced mass the stretch of a bond to one of its atoms is too low, by up to about half where that atom is much the lighter.", "search": "The learned potential PET-MAD relaxed 40 starts, which were made by docking it at random sites. It then tried 16 changes to the lowest. Another learned potential relaxed 96 more starts. DFT relaxed 4 of the proposed structures.", "known_errors": ["Against 9 binding energies of H, O and small molecules on Ru, Rh and Ir, derived from measurements, the mean absolute error was 0.33 eV (29% of the mean size) in rev-vdW-DF2, 0.49 (43%) in r²SCAN+rVV10, 0.33 (29%) in optB88-vdW and 0.29 (25%) in RPBE. In rev-vdW-DF2, all of them were too strong. RPBE's error is mostly that of NH₃ and two alkanes, which it binds too weakly or not at all. In rev-vdW-DF2, 7 differences between them of over 0.2 eV (0.61 on average) were 25% off, and 100% had the right sign. So rev-vdW-DF2 missed our pass mark (0.2 eV and 25%, with differences under 50% off and 85% right in sign). Trends between faces are barely tested. No measured case had a halogen, a precursor or a large ligand, or was on Mo or a compound.", "A random 75 early fragments were searched again, about three times as hard and from another seed. In rev-vdW-DF2 that found a state over 0.1 eV lower (3% of a mean formation energy) in 6 of them, by at most 0.8 eV. The larger ones among them had had about 50 to 65 starts on PET-MAD, where later ones have 112."], "first_starts_that_became_something_else_on_PET-MAD": {"CN* + H*": 2}, "adsorption_energy_eV": {"reaction": "HCN(g) → HCN*", "rev-vdW-DF2": -1.78, "r²SCAN+rVV10": -1.94, "optB88-vdW": -1.68, "RPBE": -0.96, "range": "0.98 eV, 62% of their mean size (0.26 eV without RPBE)", "signs": "agree"}, "formation_energy_eV": {"reaction": "CH4(g) + NH3(g) → HCN* + 3 H2(g)", "rev-vdW-DF2": 1.43, "r²SCAN+rVV10": 1.64, "optB88-vdW": 1.41, "RPBE": 2.24, "range": "0.83 eV, 49% of their mean size (0.23 eV without RPBE)", "signs": "agree"}, "desorption": {"about": "Whole, by detailed balance with an ideal gas, assuming that every collision sticks with no barrier, on 15 sites a nm². It may react sooner. The adsorbate's atoms vibrate harmonically on a rigid slab, with imaginary modes and those under 50 cm⁻¹ raised to that, which understates the entropy of what is loosely bound.", "°C": [200, 300, 400], "rev-vdW-DF2_zero_point_change_on_adsorbing_eV": 0.05, "free_energy_of_adsorption_at_10_Pa_eV": {"rev-vdW-DF2": [-0.53, -0.27, -0.02], "r²SCAN+rVV10": [-0.69, -0.43, -0.17], "optB88-vdW": [-0.43, -0.17, 0.08], "RPBE": [0.29, 0.55, 0.81]}, "log10_rate_constant_per_s": {"rev-vdW-DF2": [-1.5, 1.7, 4.0], "r²SCAN+rVV10": [-3.2, 0.4, 2.8], "optB88-vdW": [-0.4, 2.6, 4.7], "RPBE": [7.3, 9.0, 10.2], "range": [10.5, 8.6, 7.4], "range_without_RPBE": [2.8, 2.2, 1.9]}}, "in_rev-vdW-DF2": {"bonded": "C to 2 Hf and 1 Si; N to 2 Hf and 1 Si", "bonds_to_the_slab_Å": {"C1–Si(s)": [1.93], "C1–Hf(s)": [2.34, 2.41], "N3–Si(s)": [1.93], "N3–Hf(s)": [2.11, 2.21]}, "own_bonds_Å": {"C1–H2": 1.1, "C1–N3": 1.44}, "bader_charge_e": -2.09, "bader_charges_e": {"C1": -0.69, "H2": 0.06, "N3": -1.46}, "work_function_eV": {"clean": 4.4, "with_it": 4.29}, "d_band_centre_of_the_bonded_atoms_when_clean_eV": 1.4, "largest_move_of_a_slab_atom_Å": 0.37, "wavenumbers_cm-1": "291 365 379 425 509 711 956 1086 2954", "poses_and_their_eV_above_it_on_the_structures_mesh": [["C to 2 Hf; N to 2 Hf and 1 Si", -0.02], ["C to 2 Hf and 1 Si; N to 2 Hf and 1 Si", 0.0], ["C to 2 Hf and 1 Si; N to 2 Hf and 1 Si", 0.04], ["C to 1 Hf and 1 Si; N to 2 Hf and 1 Si", 0.05]], "structure_Å": "C1 0.00 0.00 0.98; H2 0.37 -0.05 2.01; N3 -1.37 -0.40 0.78; Hf(s) -0.27 -1.51 -0.79; Hf(s) 1.73 0.96 -0.40; Si(s) -0.98 1.31 -0.03; Hf(s) -3.16 -0.19 -0.33"}, "run_times": ["a search for a fragment's poses with the learned potential PET-MAD (51 atoms): 107 s on 16 vCPUs (AMD EPYC).", "relaxations with a learned potential, and not DFT (51 atoms): 12 s on one shared H100.", "rev-vdW-DF2 relaxation of a slab, 5 runs (48 to 51 atoms): 69 to 108 s each on 16 vCPUs (AMD EPYC, Intel Xeon).", "rev-vdW-DF2 single point on a slab, with a search for lower electronic states, 4 runs (48 to 51 atoms): 25 to 715 s each on 16 vCPUs (AMD EPYC, Intel Xeon).", "r²SCAN+rVV10 single point on a slab, with a search for lower electronic states, 2 runs (48 to 51 atoms): 90 to 353 s each on 16 vCPUs (AMD EPYC, Intel Xeon).", "optB88-vdW single point on a slab, with a search for lower electronic states, 2 runs (48 to 51 atoms): 50 to 122 s each on 16 vCPUs (AMD EPYC, Intel Xeon).", "RPBE single point on a slab, with a search for lower electronic states, 2 runs (48 to 51 atoms): 24 to 43 s each on 16 vCPUs (AMD EPYC).", "rev-vdW-DF2 force constants of an adsorbate by finite differences in the DFT code (51 atoms): 396 s on 16 vCPUs (Intel Xeon)."]}